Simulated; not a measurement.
{"material": "amorphous In₇₉Sn₁₂Al₉ oxide", "family": "amorphous oxide semiconductors", "design": {"base": "In", "second": "Al", "second_percent": 9, "third": "Sn", "third_percent": 12, "fourth": null, "fourth_percent": 0}, "nominal_atomic_percent": {"Al": 3.52, "In": 30.86, "O": 60.94, "Sn": 4.69}, "method": "One cell of this glass, which learned potentials quenched from the melt and DFT then relaxed. One cell's values scatter about the glass's. Springs kept the hot anions from pairing. So fast a quench leaves more disorder than a real glass has, and the composition may really crystallise or unmix. VASP then calculated the cells in r²SCAN+rVV10 at one k-point, without spin. A cell counts as relaxed if no force is over 0.15 eV/Å. A learned potential proposes how the ions follow a strain or a field, and directions in which it slides are pinned. That can leave one cell's modulus a fifth too high. The moduli are Voigt's averages, an upper bound. Neighbours are counted within 1.32 times the cation's usual distance to its three nearest anions, and their means are over the cations. The mean bond length averages each kind of bond's median. The formation energy is from the elements' crystals and molecules, whose runs had their own cutoff and k-meshes, with no correction. The electrons' responses are plain r²SCAN's. ε∞ is from our DFT code, by perturbation theory on a 3×3×3 mesh, with the cells as VASP had relaxed them. The ions' part of κ is VASP's, with Born charges from a finite field at one k-point. The spectrum is VASP's, of independent electrons on a 3×3×3 mesh, with the empty bands raised by HSE06's shift. Tauc's line is fitted where α is 30,000 to 200,000 per cm, and no gap is given where it ends well below the cells' lowest transitions. The index is at 633 nm, from our DFT code's ε∞, with that spectrum's dispersion.", "check_against_measurements": {"summary": "Against measurements on dense films and bulk glasses of oxides and oxynitrides, this method's mean error, and its root-mean-square error in a change, were: density 1% low and 5% (45 cases); Young's modulus 18% low and 21% (29 cases); index 1% high and 3% (34 cases); dielectric constant κ 3% low and 37% (76 cases); Tauc gap 13% low and 23% (31 cases, and 1 with no value). Over amorphous materials of all sorts, they were 1% high and 2% for 50 bond lengths, and 1% high and 13% for 53 coordination numbers. No formation energy or thermal conductivity was compared. Those cases had ε∞ from VASP's finite field at one k-point, so the index and κ with our DFT code's ε∞ haven't been compared with measurements.", "properties": {"density": {"bar": "met", "least_change_taken_as_resolved": "12%"}, "Young's modulus": {"bar": "missed, with an error in a change of 21% (23% among films), against a bar of 11% and 64% for predicting no change", "least_change_taken_as_resolved": "26%"}, "refractive index": {"bar": "missed, with an error in a change of 4.1% among films, against a bar of 3.5% and 19% for predicting no change", "least_change_taken_as_resolved": "7%"}, "dielectric constant κ": {"bar": "missed, with an error in a change of 37% (45% among films), against a bar of 15% and 90% for predicting no change", "least_change_taken_as_resolved": "57%"}, "mean bond length": {"bar": "missed, with an error in a change of 2.7% among films, against a bar of 2% and 22% for predicting no change", "least_change_taken_as_resolved": "4%"}, "mean coordination number": {"bar": "missed, with an error in a change of 13% (15% among films), against a bar of 10% and 69% for predicting no change", "least_change_taken_as_resolved": "17%"}}}, "atoms_in_the_cell": {"Al": 3, "In": 31, "O": 61, "Sn": 5}, "density_g_per_cm3": 6.651, "youngs_modulus_gpa": 92.952, "mean_coordination": 5.564, "mean_bond_length_angstrom": 2.124, "formation_energy_ev_per_atom": -1.872, "static_dielectric_constant": 17.069, "refractive_index": 2.182, "bulk_modulus_gpa": 108.543, "shear_modulus_gpa": 34.242, "electronic_dielectric_constant": 4.439, "hse06_gap_between_levels_at_gamma_ev": 2.07, "failures": [], "structure_from_the_learned_potential": {"cubic_cell_side_angstrom": 10.934, "positions_angstrom": {"Al": [[10.052, 7.79, 10.114], [10.276, 4.576, 0.54], [2.176, 6.727, 10.889]], "In": [[7.52, 6.219, 10.912], [7.591, 6.457, 4.832], [4.741, 5.674, 8.426], [0.32, 2.183, 7.255], [2.885, 8.148, 7.408], [7.454, 3.97, 2.675], [10.411, 3.976, 4.322], [4.828, 3.476, 0.84], [10.373, 0.955, 10.411], [0.262, 9.94, 7.869], [6.571, 1.032, 3.801], [8.73, 9.57, 4.981], [7.221, 8.836, 1.987], [2.125, 4.83, 6.164], [2.233, 4.797, 2.681], [1.479, 9.537, 4.508], [1.834, 1.442, 2.248], [3.013, 0.199, 9.47], [8.156, 0.761, 7.332], [5.127, 8.717, 4.871], [1.119, 9.436, 0.816], [7.446, 8.325, 7.927], [4.662, 8.321, 10.162], [8.141, 4.101, 6.859], [5.123, 2.684, 8.357], [4.027, 9.916, 2.106], [7.887, 3.244, 9.945], [10.272, 7.272, 6.452], [3.311, 0.893, 5.857], [1.962, 3.29, 10.153], [4.782, 6.589, 2.313]], "O": [[5.495, 7.657, 8.321], [1.432, 3.775, 8.02], [3.608, 9.598, 5.986], [3.784, 1.291, 7.879], [9.34, 9.16, 7.017], [1.126, 5.241, 4.33], [1.351, 1.377, 9.531], [10.834, 7.302, 8.53], [8.295, 6.19, 6.792], [7.216, 10.392, 8.582], [0.724, 8.474, 2.802], [2.088, 9.434, 8.781], [10.907, 2.997, 0.105], [2.766, 3.113, 1.421], [0.567, 7.517, 0.283], [9.485, 7.632, 4.473], [5.951, 7.596, 0.694], [8.976, 5.294, 3.544], [6.662, 4.958, 9.415], [2.901, 3.069, 5.278], [8.326, 2.109, 3.164], [3.755, 8.181, 3.354], [1.062, 8.482, 6.239], [2.684, 0.13, 3.671], [6.131, 10.378, 1.1], [0.243, 2.347, 3.275], [0.063, 0.32, 1.497], [6.081, 5.056, 1.435], [9.688, 2.907, 5.935], [9.686, 5.85, 10.332], [5.589, 10.202, 3.507], [8.333, 1.269, 10.634], [0.068, 5.37, 6.636], [7.786, 0.405, 5.42], [3.411, 6.304, 6.743], [10.562, 10.623, 4.541], [1.23, 5.235, 10.273], [6.861, 4.366, 4.871], [3.243, 6.894, 9.441], [2.731, 0.129, 0.839], [8.81, 7.501, 1.455], [5.864, 2.138, 10.377], [1.335, 0.511, 6.559], [3.145, 5.859, 1.185], [0.153, 5.271, 1.95], [8.516, 4.177, 0.829], [8.389, 10.256, 2.96], [9.49, 3.772, 8.563], [5.236, 1.706, 5.337], [6.968, 8.413, 5.816], [3.975, 3.887, 9.782], [4.839, 10.314, 9.735], [10.567, 9.682, 10.094], [4.097, 5.093, 3.754], [5.611, 2.736, 2.803], [5.073, 4.197, 6.936], [7.206, 2.519, 7.918], [3.06, 8.468, 0.632], [10.011, 0.808, 8.207], [8.271, 7.921, 9.78], [6.435, 7.404, 3.42]], "Sn": [[6.597, 0.229, 10.311], [10.296, 6.985, 2.677], [9.812, 0.803, 3.082], [4.887, 3.641, 4.903], [10.88, 5.25, 8.678]]}}, "structure_relaxed_by_dft": {"cubic_cell_side_angstrom": 10.916, "positions_angstrom": {"Al": [[10.03, 7.776, 10.1], [10.267, 4.571, 0.53], [2.16, 6.704, 10.884]], "In": [[7.491, 6.214, 10.899], [7.574, 6.446, 4.821], [4.722, 5.658, 8.406], [0.315, 2.185, 7.247], [2.854, 8.129, 7.403], [7.446, 3.97, 2.665], [10.39, 3.976, 4.318], [4.823, 3.503, 0.818], [10.351, 0.947, 10.401], [0.254, 9.931, 7.86], [6.564, 1.033, 3.775], [8.725, 9.554, 4.967], [7.213, 8.827, 1.989], [2.141, 4.819, 6.144], [2.223, 4.747, 2.682], [1.517, 9.498, 4.496], [1.836, 1.433, 2.242], [3.015, 0.209, 9.452], [8.139, 0.755, 7.31], [5.109, 8.698, 4.885], [1.122, 9.419, 0.818], [7.433, 8.311, 7.912], [4.635, 8.298, 10.14], [8.117, 4.086, 6.838], [5.116, 2.676, 8.332], [4.043, 9.91, 2.096], [7.878, 3.241, 9.93], [10.252, 7.26, 6.438], [3.303, 0.893, 5.83], [1.963, 3.28, 10.141], [4.75, 6.598, 2.315]], "O": [[5.487, 7.637, 8.311], [1.446, 3.776, 8.006], [3.576, 9.578, 5.98], [3.796, 1.268, 7.851], [9.314, 9.148, 7.011], [1.129, 5.255, 4.324], [1.344, 1.371, 9.513], [10.833, 7.29, 8.518], [8.284, 6.177, 6.786], [7.18, 10.375, 8.559], [0.73, 8.462, 2.797], [2.081, 9.422, 8.784], [10.878, 2.978, 0.116], [2.772, 3.093, 1.402], [0.551, 7.493, 0.305], [9.475, 7.619, 4.459], [5.931, 7.612, 0.701], [8.96, 5.291, 3.534], [6.634, 4.951, 9.4], [2.895, 3.056, 5.246], [8.324, 2.116, 3.143], [3.723, 8.188, 3.364], [1.051, 8.466, 6.235], [2.702, 0.142, 3.666], [6.144, 10.403, 1.131], [0.265, 2.349, 3.289], [0.063, 0.317, 1.502], [6.071, 5.072, 1.435], [9.666, 2.89, 5.92], [9.655, 5.839, 10.3], [5.593, 10.172, 3.521], [8.316, 1.264, 10.607], [0.065, 5.353, 6.611], [7.792, 0.418, 5.388], [3.419, 6.307, 6.709], [10.57, 10.59, 4.534], [1.202, 5.211, 10.281], [6.86, 4.354, 4.866], [3.207, 6.863, 9.414], [2.735, 0.125, 0.829], [8.795, 7.489, 1.449], [5.841, 2.135, 10.367], [1.334, 0.516, 6.561], [3.141, 5.816, 1.182], [0.155, 5.251, 1.951], [8.501, 4.178, 0.826], [8.4, 10.237, 2.939], [9.476, 3.761, 8.54], [5.241, 1.697, 5.326], [6.958, 8.402, 5.807], [3.963, 3.891, 9.745], [4.827, 10.293, 9.758], [10.537, 9.659, 10.091], [4.085, 5.089, 3.748], [5.599, 2.74, 2.785], [5.057, 4.19, 6.906], [7.193, 2.514, 7.908], [3.047, 8.423, 0.642], [9.987, 0.813, 8.205], [8.247, 7.917, 9.772], [6.412, 7.394, 3.417]], "Sn": [[6.584, 0.234, 10.299], [10.29, 6.975, 2.664], [9.81, 0.807, 3.096], [4.89, 3.628, 4.877], [10.863, 5.237, 8.656]]}}, "run_times": ["r²SCAN response to a field in our DFT code, 4 runs (97 to 100 atoms): 27 to 35 s each on one H100."]}